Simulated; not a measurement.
{"formula": "Y2ZrSe5", "space_group": "Cmcm", "property": "orbital make-up of the electronic states", "method": {"name": "r²SCAN+rVV10, with Löwdin's projections of the states", "program": "our DFT code", "known_error": "In our tests on 61 crystals, our DFT code and VASP agreed within 0.05 eV on a centre and 1 point on a share nine times in ten, but another choice of orbitals often changes a share by 10 to 60% of itself, and typically moves a centre by 0.1 eV, or by 0.3 for an early metal's d and 0.7 for a metal's p."}, "notes": ["Our DFT code projects the states on free atoms' orbitals, made orthogonal by Löwdin's method, and our own script averages over energy, so counts and shares are approximate.", "A shell's centre is the mean energy of the middle 80% of its filled states, over all its element's atoms, and its marks are the means around their 10% and 90% points. Its count includes its share of the bonds, so a formally empty shell has one too.", "Energies are from the valence-band top, and states are counted down to −17 eV. A shell may have gaps between its marks, so its centre is a mean and needn't be a level. Weight in a distant band can pull a mark far out, and the centre too.", "The shares of the highest filled and the lowest empty state are means over any states that are degenerate with them. Those within 0.3 eV can differ, since a flatter band nearby can outweigh that state.", "The rest of the states lies in shells that aren't named, such as most elements' outer s, or in no orbital, as between the atoms. Most metals' empty p shells aren't projected on, so their neighbours' counts and shares take in part of that weight.", "The d shell of Y is wide enough to take in part of the neighbours' states, so its weight in the filled states can be too high.", "These states are calculated without spin–orbit coupling, which would split Se 4p.", "The remaining notes are on the crystal's structure and ground state.", "The gap in r²SCAN+rVV10 is typically 20 to 30% too narrow, by our tests."], "caution": "The crystal's structure or ground state is in some doubt; see the notes after the results.", "structure": {"cell": {"a": 5.485, "b": 13.368, "c": 13.211}, "sites": [["Y", "8f", 0, 0.1491, 0.0601], ["Zr", "4c", 0, 0.8039, 0.25], ["Se", "4c", 0, 0.2636, 0.25], ["Se", "8f", 0, 0.0488, 0.6238], ["Se", "8f", 0, 0.3183, 0.5809]], "relaxed_in": "r²SCAN+rVV10", "starting_structure": "a calculated one from the Alexandria database"}, "values": {"filled_shells": {"Y 4d": {"electrons_per_atom": 1.8, "centre_eV": null, "lower_mark_eV": null, "upper_mark_eV": -1.2}, "Zr 4d": {"electrons_per_atom": 2.6, "centre_eV": null, "lower_mark_eV": null, "upper_mark_eV": -1.4}, "Se 4p": {"electrons_per_atom": 4.7, "centre_eV": -2.31, "lower_mark_eV": -3.8, "upper_mark_eV": -0.9}}, "shares_within_0.3_eV_of_the_valence_band_top_percent": {"Se 4p": 88, "Y 4d": 7, "Zr 4d": 2, "the rest": 3}, "shares_within_0.3_eV_of_the_conduction_band_bottom_percent": {"Zr 4d": 67, "Y 4d": 18, "Se 4p": 10, "the rest": 5}, "shares_of_the_highest_filled_state_percent": {"Se 4p": 90, "Y 4d": 6, "Zr 4d": 1, "the rest": 3}, "shares_of_the_lowest_empty_state_percent": {"Zr 4d": 57, "Y 4d": 33, "Se 4p": 4, "the rest": 6}}, "ground_state": {"method": "r²SCAN+rVV10", "program": "our DFT code", "energy_above_hull_meV_per_atom": 119, "magnetic_order": "none"}, "notes_on_the_results": {"notes": ["Part of Y 4d lies far down, among the s bands, which pull its lower mark down to −11.3 eV, and can pull its centre too, which comes out at −3.36 eV, so neither is given as a value.", "Part of Zr 4d lies far down, among the s bands, which pull its lower mark down to −8.5 eV, and can pull its centre too, which comes out at −3.03 eV, so neither is given as a value.", "The remaining notes are on the crystal's structure and ground state.", "Another structure of this formula, one built by analogy with a form of Sm₂ZrSe₅, in space group Pnma, lies 109 meV per atom below the crystal."]}, "run_times": {"this_property": ["Our DFT code, r²SCAN+rVV10 single point with density of states (16 atoms, 75 k-points, 605-point k-mesh for the density of states): 42 s on 16 vCPUs (AMD EPYC)."]}}